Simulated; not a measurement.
{"formula": "ZnMn3O7·3H2O", "space_group": "R-3", "property": "refractive index and optical absorption", "method": {"name": "r²SCAN+U+rVV10 by independent particles, moved to HSE06's gap, without excitons, local fields, phonons or spin–orbit coupling", "program": "dft", "known_error": "We have no test on magnets, and in our tests on 54 other crystals with direct gaps over 1.2 eV, it missed the refractive index measured below the gap by 3% on average."}, "notes": ["In a magnet one shift for all transitions is crude, and those within an ion's own shell, which colour many such crystals, are missing. Local fields would lower the index and the absorption most for light polarised perpendicular to its layers. In our tests on four layered semiconductors, that index less the one within the layers was 0.2 to 0.6 too high, so a large birefringence may be half the real one, and a small one many times too small or of the wrong sign.", "The onsets share the error of HSE06's gap. In our tests on 44 magnetic insulators of 3d metals, HSE06 missed the measured gap, mostly an edge of absorption, by 0.7 eV on average, and was usually too wide.", "Coordinates of k are in the reciprocal axes of the conventional cell.", "The remaining notes are on the crystal's structure and ground state.", "In our tests on oxides, the gap in r²SCAN with a U missed measured ones by 0.5 eV on average, and was about as often too wide as too narrow.", "r²SCAN+U+rVV10 can choose the wrong magnetic order, or give one to a crystal that really has none."], "caution": "The crystal's structure or ground state is in some doubt; see the notes after the results.", "values": {"refractive_index_at_long_wavelengths": 2.13, "electronic_permittivity": 4.56, "refractive_index_at_589_nm": 2.22, "refractive_index_at_589_nm_by_polarisation": {"across c": 2.31, "along c": 2.05}, "birefringence_at_long_wavelengths": 0.219, "birefringence_at_589_nm": 0.256, "abbe_number": 17, "onset_of_direct_absorption_at_1_per_μm_eV": 3.74, "onset_above_band_gap_eV": 0.09, "onset_of_direct_absorption_at_10_per_μm_eV": 4.26, "direct_absorption_at_589_nm_per_μm": 0, "efficiency_of_an_ideal_solar_cell_0.5_μm_thick_by_direct_absorption_percent": 0.5}, "structure": {"cell": {"a": 7.527, "c": 20.405}, "sites": [["Zn", "6c", 0, 0, 0.1015], ["Mn", "18f", 0.0514, 0.2435, 0.666], ["O", "6c", 0, 0, 0.2871], ["O", "18f", 0.0445, 0.2389, 0.3812], ["O", "18f", 0.0544, 0.2595, 0.9488], ["O", "18f", 0.0647, 0.2493, 0.1649], ["H", "18f", 0.0221, 0.7121, 0.5215], ["H", "18f", 0.0032, 0.7739, 0.7925]], "relaxed_in": "r²SCAN+U+rVV10 (U = 1.7 eV on Mn)", "starting_structure": "a measured one from the Crystallography Open Database"}, "ground_state": {"method": "r²SCAN+U+rVV10", "program": "dft", "energy_above_hull_meV_per_atom": 0, "magnetic_order": "ferromagnetic", "kind_of_order_is_decided_in_this_method": false}, "notes_on_the_results": {"notes": ["Every transition is moved up by 1.34 eV, which makes the least direct gap 3.69 eV, as in HSE06. The band gap in HSE06 is 3.65 eV, and without phonons nothing is absorbed between the two.", "The transition across r²SCAN+U+rVV10's least direct gap, at a point near k = (0.49, −0.37, 0.87), is forbidden or nearly so: its Kane energy 2|p|²/m is under 0.01 eV. The first transition at that point whose mean Kane energy is 1 eV or more lies 0.99 eV higher.", "The polarisations' onsets lie close together: their spread, from where one reaches 1 per μm to where all do, is 0.04 eV.", "Up to 11 eV, the mean ε₂, smoothed, has a peak of 6.9 at 5.1 eV.", "The remaining notes are on the crystal's structure and ground state.", "The magnetic order is undecided, since the lowest states are too close to rank with confidence.", "The gap depends on the order: in r²SCAN+U+rVV10 and on the same k-points, another state, with opposed spins and no net moment, has a gap that is 0.07 eV wider."]}, "run_times": {"this_property": ["HSE06 single point with band energies (40 atoms, 25 k-points, bands at 5 k-points, spin-polarised): 97 s on 16 vCPUs (AMD EPYC).", "r²SCAN+U+rVV10 single point with independent-particle optics, 2 runs (40 atoms, 128 k-points, spin-polarised): 82 s (1 k-point for the optics, 81 empty bands) and 16 min (118 empty bands) on 16 vCPUs (AMD EPYC).", "Together these used 5.2 vCPU-hours."]}}